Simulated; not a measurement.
{"formula": "Ag6MgF8", "space_group": "R-3", "property": "Seebeck coefficient against doping and temperature", "of": {"carriers": "electrons"}, "method": {"name": "Boltzmann equation at a constant relaxation time, on r²SCAN's bands with spin–orbit coupling", "program": "The DFT code and BoltzTraP2 26.3.1", "known_error": "In our tests on 18 doped crystals with gaps under 1 eV in r²SCAN, it missed 76 measured coefficients by 24 μV/K in the median, and nine in ten by under 100."}, "notes": ["BoltzTraP2 interpolated the bands from 83 k-points that symmetry leaves distinct, and misses further points near the edges by about 1 meV.", "Each mass is that of one parabolic band with as many electrons and the same conductivity or Seebeck coefficient. Those are of the electrons alone, and count the undoped crystal's own among them.", "The values without an axis are for grains of all orientations side by side.", "While one sign of carrier conducts, the coefficient depends on how the relaxation time changes with energy, and not on its length. The second set of values has scattering in proportion to the density of states, which in doped crystals missed measurements by more, nearly always falling short, and sometimes had the wrong sign.", "The highest power factor is sought among the dopings of 10¹⁷ to 10²¹ per cm³ that give the coefficient the carriers' own sign, and leave the Fermi level within 0.5 eV of the gap.", "Doping only moves the Fermi level in the static crystal's bands, which is crude at 10²¹ per cm³. Phonon drag and polarons are left out, and whether the crystal can be so doped or so heated isn't calculated.", "The remaining notes are on the crystal's structure and ground state.", "r²SCAN puts Cu's and Ag's filled d levels too high, so such a compound's gap is typically 1 to 2 eV too narrow, and can close."], "caution": "Some of these results are doubtful; see the notes after them.", "values": {"net_doping_per_cm3": [1e+18, 1e+19, 1e+20, 1e+21], "seebeck_coefficient_microvolt_per_K": {"300 K": [-408, -217, -71, null], "600 K": [-498, -303, -128, null], "900 K": [-486, -353, -170, null]}, "seebeck_coefficient_with_scattering_by_density_of_states_microvolt_per_K": {"300 K": [-359, -174, -47, null], "600 K": [-450, -256, -92, null], "900 K": [-442, -305, -128, null]}, "seebeck_coefficient_by_axis_microvolt_per_K": {"a": {"300 K": [-408, -217, -71, null], "600 K": [-498, -302, -127, null], "900 K": [-485, -352, -169, null]}, "c": {"300 K": [-409, -218, -71, null], "600 K": [-499, -304, -129, null], "900 K": [-487, -355, -172, null]}}, "conductivity_over_relaxation_time_1e18_per_ohm_m_s": {"300 K": [0.054, 0.54, 5.2, null], "600 K": [0.053, 0.53, 5.1, null], "900 K": [0.11, 0.53, 5.1, null]}, "conductivity_over_relaxation_time_by_axis_1e18_per_ohm_m_s": {"a": {"300 K": [0.057, 0.56, 5.4, null], "600 K": [0.055, 0.55, 5.4, null], "900 K": [0.11, 0.55, 5.3, null]}, "c": {"300 K": [0.049, 0.49, 4.8, null], "600 K": [0.048, 0.48, 4.7, null], "900 K": [0.097, 0.48, 4.7, null]}}, "undoped_seebeck_coefficient_microvolt_per_K": {"600 K": -762, "900 K": -510}, "undoped_seebeck_coefficient_with_scattering_by_density_of_states_microvolt_per_K": {"600 K": -731, "900 K": -470}, "undoped_seebeck_coefficient_by_axis_microvolt_per_K": {"a": {"600 K": -762, "900 K": -509}, "c": {"600 K": -764, "900 K": -511}}, "undoped_conductivity_over_relaxation_time_1e18_per_ohm_m_s": {"600 K": 0.002, "900 K": 0.076}, "undoped_conductivity_over_relaxation_time_by_axis_1e18_per_ohm_m_s": {"a": {"600 K": 0.0021, "900 K": 0.079}, "c": {"600 K": 0.0019, "900 K": 0.069}}, "undoped_carriers_of_each_sign_per_cm3": {"600 K": 3.8e+16, "900 K": 1.5e+18}, "fermi_level_above_the_conduction_band_bottom_eV": {"300 K": [-0.06, 0.01, 0.15, null], "600 K": [-0.17, -0.04, 0.13, null], "900 K": [-0.25, -0.12, 0.1, null]}, "conductivity_mass_in_electron_masses": {"300 K": [0.52, 0.52, 0.54, null], "600 K": [0.53, 0.54, 0.55, null], "900 K": [0.55, 0.55, 0.56, null]}, "seebeck_mass_in_electron_masses": {"300 K": [0.51, 0.52, 0.52, null], "600 K": [0.52, 0.52, 0.53, null], "900 K": [0.52, 0.52, 0.53, null]}, "highest_power_factor_over_relaxation_time_1e10_W_per_m_K2_s": {"300 K": 3.0, "600 K": 8.4, "900 K": 15}, "doping_at_that_power_factor_per_cm3": {"300 K": 3e+19, "600 K": 1e+20, "900 K": 2e+20}, "seebeck_coefficient_at_that_power_factor_microvolt_per_K": {"300 K": -128, "600 K": -130, "900 K": -136}, "gap_of_these_bands_eV": 0.98}, "structure": {"cell": {"a": 7.069, "c": 14.085}, "sites": [["Ag", "18f", 0.0004, 0.4228, 0.9063], ["Mg", "3a", 0, 0, 0], ["F", "6c", 0, 0, 0.3508], ["F", "18f", 0.0296, 0.7875, 0.9191]], "relaxed_in": "r²SCAN", "starting_structure": "a calculated one from the Alexandria database"}, "ground_state": {"method": "r²SCAN", "program": "dft", "energy_above_hull_meV_per_atom": 24, "magnetic_order": "none"}, "notes_on_the_results": {"notes": ["The undoped crystal's own electrons and holes change the coefficient by 10 μV/K or more up to 10¹⁸ per cm³ at 900 K, and the second set's often at heavier doping and lower temperature too. Those values hang on the gap, and on giving electrons and holes the same relaxation time. r²SCAN usually makes a gap too narrow. HSE06 gives these bands a gap of 2.28 eV.", "The bands have a gap of 0.98 eV, against a gap of 1.05 eV without spin–orbit coupling.", "Within 0.3 eV of their bottom, the conduction bands have minima at Γ (one valley).", "The undoped values hang on the gap, and the coefficient above all on the assumption that electrons and holes have the same relaxation time. At 600 K they hold only for a perfect crystal, since a real one's defects can outnumber so few carriers. At 600 K the coefficient can be tens of μV/K off, since the sums count no state over 18 kT from the Fermi level. At 300 K the gap is too wide for the sums to give them.", "A null Seebeck coefficient at one doping is where the Fermi level would lie over 0.5 eV beyond the gap, which wasn't calculated."]}, "run_times": {"this_property": ["r²SCAN+SOC single point with band energies, 3 runs (15 atoms, 50 k-points): from 11 s (bands at 15 k-points) to 22 s (bands at 68 k-points) on 16 vCPUs (Intel Xeon), summing to 54 s.", "BoltzTraP2, band interpolation and Boltzmann transport (15 atoms, 21 bands, 83 irreducible k-points): 9 s on 4 vCPUs (AMD EPYC).", "BoltzTraP2, band interpolation and search for valleys (15 atoms, 21 bands, 83 irreducible k-points): 3 s on 4 vCPUs (AMD EPYC).", "Together these used 15 vCPU-minutes."]}}